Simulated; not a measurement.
{"formula": "Ba2RhPd3Ge4", "space_group": "P-4m2", "property": "plasma frequency and Fermi velocity", "method": {"name": "r²SCAN", "program": "The DFT code and BoltzTraP2 26.3.1", "known_error": "In our tests on 28 metals, its plasma frequencies missed the measured ones by 13% in the median and were mostly too high, most of all in the magnets Fe and FeSn, at 1.7 and 2.6 times the measured."}, "notes": ["BoltzTraP2 interpolated the bands from 654 irreducible k-points. The sums over the Fermi surface are at 300 K, without spin–orbit coupling. The plasma frequency is Drude's, unscreened. All electrons are taken to have one mean free path λ, which isn't calculated. Correlations that make electrons heavier are left out."], "values": {"plasma_frequency_eV": 4.36, "rms_fermi_velocity_1e5_m_per_s": 5.16, "resistivity_times_mean_free_path_1e-16_ohm_m2": 14.3, "lowest_plasma_frequency_eV": 2.56, "highest_plasma_frequency_eV": 5.02, "resistivity_times_mean_free_path_along_best_axis_1e-16_ohm_m2": 10.6, "resistivity_times_mean_free_path_along_worst_axis_1e-16_ohm_m2": 45.9}, "structure": {"cell": {"a": 4.431, "c": 10.678}, "sites": [["Ba", "2g", 0, 0.5, 0.2539], ["Rh", "1a", 0, 0, 0], ["Pd", "1b", 0.5, 0.5, 0], ["Pd", "2g", 0, 0.5, 0.6218], ["Ge", "1c", 0.5, 0.5, 0.5], ["Ge", "1d", 0, 0, 0.5], ["Ge", "2g", 0, 0.5, 0.8873]], "relaxed_in": "r²SCAN", "starting_structure": "a calculated one from the Alexandria database"}, "ground_state": {"method": "r²SCAN", "program": "dft", "energy_above_hull_meV_per_atom": 72, "magnetic_order": "none"}, "notes_on_the_results": {"notes": ["The plasma frequency is 5.02 eV in the ab plane and 2.56 along c, with a root mean square of 4.36. On their own k-mesh, these sums have 0.57 states per eV and atom at the Fermi level.", "The resistivity times λ is 10.6 × 10⁻¹⁶ Ω m² in the ab plane and 45.9 along c, with a harmonic mean of 14.3."]}, "run_times": {"this_property": ["r²SCAN single point with band energies (10 atoms, 256 k-points, bands at 50 k-points): 43 s on 4 vCPUs (Intel Xeon).", "r²SCAN single point with band energies, 6 runs (10 atoms, 256 k-points): from 11 s (bands at 105 k-points) to 53 s (bands at 320 k-points) on 16 vCPUs, summing to 2.8 min.", "BoltzTraP2, band interpolation and Boltzmann transport, 4 runs (10 atoms, 8 bands): from 3 s (50 irreducible k-points) to 7 s (654 irreducible k-points) on 4 vCPUs (Intel Xeon), summing to 23 s.", "Together these used 48 vCPU-minutes."]}}